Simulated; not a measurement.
{"formula": "Hf2ZrIn3", "space_group": "Cmmm", "property": "plasma frequency and Fermi velocity", "method": {"name": "r²SCAN", "program": "The DFT code and BoltzTraP2 26.3.1", "known_error": "In our tests on 28 metals, its plasma frequencies missed the measured ones by 13% in the median and were mostly too high, most of all in the magnets Fe and FeSn, at 1.7 and 2.6 times the measured."}, "notes": ["BoltzTraP2 interpolated the bands from 264 irreducible k-points. The sums over the Fermi surface are at 300 K, without spin–orbit coupling. The plasma frequency is Drude's, unscreened. All electrons are taken to have one mean free path λ, which isn't calculated. Correlations that make electrons heavier are left out."], "values": {"plasma_frequency_eV": 4.87, "rms_fermi_velocity_1e5_m_per_s": 5.97, "resistivity_times_mean_free_path_1e-16_ohm_m2": 12.8, "lowest_plasma_frequency_eV": 4.26, "highest_plasma_frequency_eV": 5.27, "resistivity_times_mean_free_path_along_best_axis_1e-16_ohm_m2": 11.1, "resistivity_times_mean_free_path_along_worst_axis_1e-16_ohm_m2": 16.0}, "structure": {"cell": {"a": 4.406, "b": 13.227, "c": 4.435}, "sites": [["Hf", "4i", 0, 0.332, 0], ["Zr", "2a", 0, 0, 0], ["In", "2c", 0.5, 0, 0.5], ["In", "4j", 0, 0.1672, 0.5]], "relaxed_in": "r²SCAN", "starting_structure": "a calculated one from the Alexandria database"}, "ground_state": {"method": "r²SCAN", "program": "dft", "energy_above_hull_meV_per_atom": 0, "magnetic_order": "none"}, "notes_on_the_results": {"notes": ["The plasma frequency is 5.27 eV along a, 5.04 along b and 4.26 along c, with a root mean square of 4.87. On their own k-mesh, these sums have 0.55 states per eV and atom at the Fermi level.", "The resistivity times λ is 11.1 × 10⁻¹⁶ Ω m² along a, 12.3 along b and 16.0 along c, with a harmonic mean of 12.8."]}, "run_times": {"this_property": ["r²SCAN single point with band energies (6 atoms, 324 k-points, bands at 116 k-points): 21 s on 4 vCPUs (AMD EPYC).", "r²SCAN single point with band energies, 2 runs (6 atoms, 324 k-points): 8 s (bands at 264 k-points) and 11 s (bands at 320 k-points) on 16 vCPUs (AMD EPYC).", "BoltzTraP2, band interpolation and Boltzmann transport, 2 runs (6 atoms): 5 s (7 bands, 116 irreducible k-points) and 7 s (6 bands, 264 irreducible k-points) on 4 vCPUs (AMD EPYC).", "Together these used 7.3 vCPU-minutes."]}}